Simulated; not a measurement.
{"material": "amorphous Si₇₈Al₂₂ oxynitride with 55% N", "nominal_atomic_percent": {"Al": 8.86, "N": 32.84, "O": 26.87, "Si": 31.42}, "how_its_cells_were_made": "The learned potential PET-MAD-S 1.6 cooled 6 melts of about 100 atoms (starting temperature 3600 to 4200 K) at 80 to 93 K/ps, with its pressure corrected to DFT's, to 45% of their starting temperature, and then to 300 K in a few ps. VASP, in r²SCAN+rVV10 without spin, then relaxed each glass's atoms and volume at 0 K. Springs kept the hot anions from pairing. So fast a quench leaves more disorder than a real glass has, and the composition may really crystallise or unmix.", "cell": "Number 1 of 6. One cell's values scatter about the glass's.", "atoms_in_the_cell": {"Al": 9, "N": 33, "O": 26, "Si": 31}, "structure": {"method": "A learned potential's quench, last relaxed in r²SCAN+rVV10 by our DFT code.", "cubic_cell_side_angstrom": 10.48, "positions_angstrom": {"Al": [[7.61, 9.03, 8.82], [0.72, 3.05, 0.12], [6.96, 9.01, 1.18], [5.02, 10.44, 9.8], [4.59, 3.39, 9.33], [7.82, 6.48, 9.91], [8.42, 2.21, 6.14], [2.47, 10.43, 3.06], [5.6, 2.6, 1.08]], "N": [[5.24, 9.13, 0.63], [4.33, 1.62, 0.03], [2.83, 0.82, 7.14], [1.46, 1.38, 3.73], [6.93, 7.31, 8.21], [0.22, 8.55, 1.89], [4.31, 6.19, 7.11], [7.17, 5.65, 3.63], [1.5, 6.14, 2.52], [3.25, 8.48, 6.12], [5.26, 4.6, 4.94], [5.82, 4.61, 8.19], [8.35, 10.32, 1.15], [7.89, 2.63, 7.82], [9.05, 9.16, 7.65], [2.36, 8.67, 3.45], [4.51, 5.86, 2.46], [2.24, 0.01, 1.23], [4.7, 6.63, 9.94], [1.62, 5.71, 6.71], [7.61, 8.06, 2.64], [3.27, 6.47, 4.6], [5.77, 2.22, 2.9], [8.25, 8.17, 10.39], [5.19, 1.75, 5.32], [7.6, 3.28, 4.92], [6.87, 5.94, 0.91], [0.21, 9.41, 10.05], [6.68, 2.77, 10.0], [5.4, 7.76, 4.34], [6.66, 0.04, 8.97], [3.56, 3.52, 6.64], [3.87, 9.3, 8.87]], "O": [[9.83, 2.11, 0.63], [7.85, 0.55, 6.06], [0.36, 7.28, 4.68], [2.08, 2.64, 1.35], [2.57, 7.95, 0.36], [9.67, 5.03, 5.07], [0.27, 3.76, 2.72], [5.14, 2.0, 8.03], [4.78, 4.14, 0.54], [2.76, 3.94, 3.5], [7.86, 8.4, 5.53], [4.1, 10.39, 3.69], [1.71, 1.8, 9.62], [10.07, 10.06, 5.05], [2.97, 4.18, 9.02], [0.48, 4.72, 0.31], [9.61, 6.78, 6.97], [7.43, 5.79, 6.16], [1.09, 3.13, 7.58], [6.62, 10.18, 3.87], [1.4, 8.97, 7.74], [9.34, 5.95, 2.01], [8.42, 5.05, 9.17], [9.32, 1.35, 3.2], [0.15, 0.71, 7.94], [10.08, 2.15, 5.6]], "Si": [[5.98, 3.09, 4.45], [0.12, 6.14, 5.84], [9.11, 1.18, 1.66], [8.04, 4.89, 4.9], [1.46, 9.07, 0.72], [2.27, 4.26, 7.54], [2.96, 6.76, 6.25], [4.86, 4.66, 6.59], [5.19, 5.7, 0.88], [5.41, 6.35, 8.4], [5.4, 0.81, 3.89], [1.63, 2.9, 2.99], [0.26, 5.17, 1.85], [10.4, 1.12, 4.45], [1.02, 7.68, 3.2], [4.15, 1.91, 6.67], [8.02, 7.12, 6.83], [6.84, 8.58, 4.04], [6.79, 1.63, 8.65], [2.96, 5.55, 3.2], [0.06, 9.6, 8.38], [3.68, 8.22, 4.44], [7.38, 3.89, 8.83], [5.47, 6.03, 3.94], [2.73, 1.37, 0.45], [4.07, 8.22, 10.23], [8.81, 9.79, 6.07], [9.47, 9.04, 0.74], [2.93, 9.5, 7.46], [1.47, 1.59, 7.92], [7.79, 6.4, 2.27]]}}, "density": {"method": "The volume that VASP's r²SCAN+rVV10 gave after the learned potential's quench.", "known_error": "It was 4% from the measured density (root mean square) in 45 oxide glasses and dense films.", "g_per_cm3": 2.87}, "thermal_conductivity": {"method": "Calculated by the harmonic theory of Allen and Feldman, in r²SCAN+rVV10 without spin, by our plane-wave PAW DFT code. That relaxed the cell's atoms again at its volume, to 0.003 eV/Å, and found its force constants by perturbation theory, at 500 eV and Γ. They were interpolated to 4×4×4 wavevectors, with the long-ranged forces of the Born charges. A mode's diffusivity sums its couplings to the others by the heat flux, and we gave that sum's delta function a Gaussian's standard deviation of 1.7 meV, which is four spacings of the lower half of the modes. The modes have Bose–Einstein statistics, and the structure is frozen at every temperature. Anharmonicity, the long free paths of sound waves, any electrons' heat and a film's interfaces are left out.", "known_error": "It usually reads low, and it failed its check on films. For about 55 bulk oxide glasses at room temperature, it gave a median 0.8 of the measured value, and 0.65 to 1.1 for eight in ten. About a quarter of those were measured as diffusivities, which we multiplied by our own heat capacities. For 19 oxide and nitride films the median was 0.8 too, but that range was 0.5 to 1.6, and it predicted the changes between one laboratory's films no better than assuming none. In–Zn and In–Ga–Zn oxides read 0.45 to 0.75, and no oxide of Hf or Zr could be checked. Other temperatures are nearly unchecked, and the cold values can be much lower still, as Si₃N₄'s was at 100 K.", "cautions": ["Some of these results are doubtful; see the notes after them."], "at_300_k_w_per_m_k": 1.23, "along_x_y_and_z_at_300_k_w_per_m_k": [1.15, 1.35, 1.18], "by_temperature_w_per_m_k": {"100 K": 0.464, "150 K": 0.737, "200 K": 0.948, "250 K": 1.11, "300 K": 1.23, "400 K": 1.39, "500 K": 1.49, "600 K": 1.55}, "notes_on_the_results": {"cautions": ["In this cell, halving or doubling the Gaussian changes the value at 100 K by 11%."]}}, "dielectric_response": {"method": "Perturbation theory in r²SCAN+rVV10 by our DFT code, on a shifted 2×2×2 mesh, with the ions' part from the harmonic modes at Γ. One soft mode can dominate that part in a cell.", "known_error": "These weren't themselves checked against measurements. In 356 oxide cells both constants were a median 2% above those of a method in VASP, whose static constant erred by about 25% against measured oxides. That one was 1.6 to 1.8 times too high for five of nine films with much La or Zr, and only 0.4 to 0.6 of the four highest measured constants, those of Nb₂O₅, SrTa₂O₆, LaLuO₃ and a bismuth borate.", "electronic_dielectric_constant": 3.33, "static_dielectric_constant": 7.67, "mean_born_charges_e": {"Al": 2.68, "N": -2.29, "O": -1.89, "Si": 3.24}}, "run_times": ["r²SCAN+rVV10 relaxation, perturbation theory with a field and Allen–Feldman sums in our DFT code (99 atoms): 326 s on 16 vCPUs (AMD EPYC)."]}